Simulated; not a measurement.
{"formula": "TaCoNiZn", "space_group": "F-43m", "property": "orbital make-up of the electronic states", "method": {"name": "r²SCAN, with Löwdin's projections of the states", "program": "our DFT code", "known_error": "In our tests on 61 crystals, our DFT code and VASP agreed within 0.05 eV on a centre and 1 point on a share nine times in ten, but another choice of orbitals often changes a share by 10 to 60% of itself, and typically moves a centre by 0.1 eV, or by 0.3 for an early metal's d and 0.7 for a metal's p."}, "notes": ["Our DFT code projects the states on free atoms' orbitals, made orthogonal by Löwdin's method, and our own script averages over energy, so counts and shares are approximate.", "A shell's centre is the mean energy of the middle 80% of its filled states, over all its element's atoms, and its marks are the means around their 10% and 90% points. Its count includes its share of the bonds, so a formally empty shell has one too.", "In our tests against measurement (in arXiv:1505.05245 and arXiv:2007.11150), r²SCAN put the d states of Zn and Cd 1.6 to 3.2 eV too high.", "Energies are from the Fermi level, and states are counted down to −12 eV, or −17 for Ta 5d and Zn 3d. A shell may have gaps between its marks, so its centre is a mean and needn't be a level. Weight in a distant band can pull a mark far out, and the centre too.", "Densities of states are of both spins, and are converged to about 5%, except beside narrow peaks and in dips. Those at the Fermi level are averaged over about 0.1 eV, so beside a steep edge they take in its tail.", "The rest of the states lies in shells that aren't named, such as most elements' outer s, or in no orbital, as between the atoms. Most metals' empty p shells aren't projected on, so their neighbours' counts and shares take in part of that weight.", "These states are calculated without spin–orbit coupling, which would split Ta 5d.", "The remaining notes are on the crystal's structure and ground state.", "r²SCAN puts the magnetic metals Cr, Fe and Co too low in energy beside many of their compounds, so one that has been made can seem unstable, most of all where that element is among its competing phases.", "r²SCAN can give a metal moments that are too large, or that the real one lacks, and can choose the wrong order."], "caution": "The crystal's structure or ground state is in some doubt; see the notes after the results.", "structure": {"cell": {"a": 5.916}, "sites": [["Ta", "4a", 0, 0, 0], ["Co", "4c", 0.25, 0.25, 0.25], ["Ni", "4d", 0.75, 0.75, 0.75], ["Zn", "4b", 0.5, 0.5, 0.5]], "relaxed_in": "r²SCAN", "starting_structure": "a calculated one from the Alexandria database"}, "values": {"filled_shells": {"Ta 5d": {"electrons_per_atom": 4.4, "centre_eV": -3.02, "lower_mark_eV": -5.9, "upper_mark_eV": -0.7}, "Co 3d": {"electrons_per_atom": 7.8, "centre_eV": -2.59, "lower_mark_eV": -4.3, "upper_mark_eV": -1.2}, "Ni 3d": {"electrons_per_atom": 8.8, "centre_eV": -2.77, "lower_mark_eV": -4.1, "upper_mark_eV": -1.5}, "Zn 3d": {"electrons_per_atom": 9.9, "centre_eV": -7.4, "lower_mark_eV": -7.6, "upper_mark_eV": -6.8}}, "states_at_the_fermi_level_per_eV_per_atom": 0.2, "mean_states_per_eV_per_atom_in_ranges_from_the_fermi_level": {"−1.5 to 0 eV": 0.69, "−0.3 to 0 eV": 0.24, "0 to 0.3 eV": 0.29, "0 to 1.5 eV": 0.49}, "shares_at_the_fermi_level_percent": {"Ta 5d": 46, "Ni 3d": 23, "Co 3d": 12, "Zn 3d": 1, "the rest": 18}, "states_at_the_fermi_level_per_eV_per_atom_of_its_element": {"Ta 5d": 0.38, "Co 3d": 0.1, "Ni 3d": 0.19, "Zn 3d": 0.007}}, "ground_state": {"method": "r²SCAN", "program": "our DFT code", "energy_above_hull_meV_per_atom": 11, "magnetic_order": "ferromagnetic"}, "notes_on_the_results": {"notes": ["Within 1.5 eV of the Fermi level the density of states, per eV and atom and averaged over about 0.1 eV, is highest (1.46) at −1.25 eV. Within 1.5 eV of the Fermi level it is lowest (0.17) at +1.35 eV.", "The remaining notes are on the crystal's structure and ground state.", "The crystal's relaxation moved far from the starting structure.", "The crystal's relaxation began in space group I-4m2 with 4 atoms in the primitive cell, and ended within 0.03 Å of the higher symmetry of space group F-43m."]}, "run_times": {"this_property": ["Our DFT code, r²SCAN single point with density of states (4 atoms, 10×10×10 k-mesh, 19×19×19 k-mesh for the density of states, spin-polarised): 48 s on 4 vCPUs (AMD EPYC)."]}}